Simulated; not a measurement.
{"formula": "ZrAu4Zn3", "space_group": "R-3m", "property": "Mössbauer parameters", "of": {"nucleus": "197Au"}, "method": {"name": "r²SCAN", "program": "dft", "known_error": "Those of linear gold(I) were 11 to 38% too small, and those of square-planar gold(III) up to 1.9 mm/s off, most of all where the measured one is near zero."}, "notes": ["Spin–orbit coupling is left out, which can move the gradients at and beside Au. In our tests it moved some heavy elements' by next to nothing, and Bi's in Bi₂Se₃ by over half.", "The line was fitted to shifts from −1.47 to +2.45 mm/s, so one outside that range may be further off."], "caution": "Some of these results are doubtful; see the notes after them.", "structure": {"cell": {"a": 4.406, "c": 24.207}, "sites": [["Zr", "3a", 0, 0, 0], ["Au", "6c", 0, 0, 0.1279], ["Au", "6c", 0, 0, 0.3888], ["Zn", "3b", 0, 0, 0.5], ["Zn", "6c", 0, 0, 0.2484]], "relaxed_in": "r²SCAN", "starting_structure": "a calculated one from the Alexandria database"}, "values": {"sites": {"Au1": {"isomer_shift_mm_per_s": null, "quadrupole_splitting_mm_per_s": -0.12, "Vzz_1e21_V_per_m2": -1.16, "asymmetry": 0, "Vzz_axis": "along c (towards a neighbouring Zn)"}, "Au2": {"isomer_shift_mm_per_s": null, "quadrupole_splitting_mm_per_s": 0.98, "Vzz_1e21_V_per_m2": 9.23, "asymmetry": 0, "Vzz_axis": "along c (towards a neighbouring Zn)"}}}, "ground_state": {"method": "r²SCAN", "program": "dft", "energy_above_hull_meV_per_atom": 35, "magnetic_order": "none"}, "notes_on_the_results": {"notes": ["The parameters are for atoms at rest. Velocities are for the γ ray of 77.3 keV. The splitting has the sign of eQVzz, for the ground level's tabulated quadrupole moment Q of +547 mb (Stone, IAEA, INDC(NDS)-0833, 2021). A site's number counts its element's sites in the structure's order.", "At Au1 the isomer shift comes out as +2.07 mm/s.", "At Au1, a coarser mesh of k-points changes the quadrupole splitting by 0.02 mm/s.", "At Au2 the isomer shift comes out as +5.24 mm/s.", "By Löwdin's projections in the DFT code, Au1's d orbitals hold 9.77 electrons, and dxy + dx²−y² − (dxz + dyz)/2 − dz² is +0.01, with z along the axis of Vzz; Au2's d orbitals hold 9.66 electrons, and dxy + dx²−y² − (dxz + dyz)/2 − dz² is −0.02, with z along the axis of Vzz. These counts move charge from anions to cations, so they compare only between sites with like neighbours, and to about 0.03 electron. A positive imbalance makes Vzz more positive, but uneven p orbitals, which aren't counted, often outweigh it.", "The isomer shift is against a source in Pt, from the density at the nucleus by a straight line that is fitted to the measured shifts of 12 sites. It misses those by nearly a fifth of their range, so the shift isn't given as a value."]}, "run_times": {"this_property": ["r²SCAN single point with electric field gradients (8 atoms, 3,200 k-points): 45 s on 4 vCPUs (Intel Xeon).", "r²SCAN single point with electric field gradients on a coarser k-mesh as a check (8 atoms, 1,728 k-points): 60 s on 4 vCPUs (Intel Xeon).", "r²SCAN single point (8 atoms, 722 k-points): 29 s on 4 vCPUs (AMD EPYC).", "Together these used 8.9 vCPU-minutes."]}}